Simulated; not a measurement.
{"film": "amorphous In–Ga–Zn oxide (In:Ga:Zn = 1:1:2)", "defect": "one added H", "method": "Plane-wave PAW DFT in VASP 6.6.1, with the potentials In_d, Ga_d_GW, Zn, O and H, at 450 eV, in a periodic amorphous cell of about 72 metal atoms, made self-consistent at the one k-point (¼, ¼, ¼). Each run begins with a rough one in PBEsol, which in a charged cell gives a BRMIX warning, as it starts from neutral atoms. Every run is a single point at a structure that r²SCAN relaxed in our DFT code, in a cell that a learned potential had quenched. A defect's structure is a minimum from a search about one site. It needn't be the lowest there, nor its charge the stable one. The cell has one defect for about 100 O, and a uniform background cancels any charge. Its O are matched to the perfect film's by the least movement, which also names any vacant site, and a distance from the defect is from the nearest of that site and its H. r²SCAN and LAK are meta-GGAs, and HSE06 is a screened hybrid. A shift is a core electron's binding energy, as XPS sees it, less its element's mean in the perfect cell. An initial-state shift has no hole, and is that of the depth of r²SCAN's 1s level, for the metals too. A shift with the hole comes from the cost in total energy of taking an electron from one atom's O 1s, In 3d, Ga 2p or Zn 2p shell and out of the cell, while the valence electrons relax, without spin, and the atoms and the other core electrons are held. That cost less the 1s level's depth is set against its mean over eight O, or two atoms of that metal, drawn at random from the perfect cell, and the difference is added to the initial-state shift. A defect's cell is aligned with the perfect one on the levels of the half of the atoms that lie furthest from the defect. The atoms described are any hydroxyl's O, the nearest metal to any H on metal and, where electrons are trapped, the nearby metal or pair of metals whose spheres gain most s electrons in r²SCAN. Beside an H, those must also match the metals that hold the electrons in our DFT code. If that leaves no O or no metal, the most changed one is added, which is that within 4 Å whose 1s level the defect moves most, up or down. In, Ga and Zn count as bonded to O within 2.65, 2.35 and 2.5 Å, and to H within 2.45, 2.2 and 2.25, and H to O within 1.3.", "film's_making": "The film is modelled by 8 cubic, periodic and stoichiometric cells of 162 atoms, with no surface and no hydrogen of their own. A learned potential cooled each from a melt, at 30 K/ps from 1,900 to 700 K, at no pressure. Most compositions were cooled more slowly, but those like this one then tend to crystallise. r²SCAN relaxed the cells to zero pressure, though a cube keeps a shear stress of about 1 GPa, and aged them: it put a vacancy (neutral, and +2) or a proton at each O, or a hydride beside each metal atom, relaxed, undid that and relaxed again, and kept any form that was over 0.04 eV lower with no O–O or metal–metal bond. A wider search can still find lower ones. A sputtered or ALD film isn't made so, and its structure may differ.", "known_errors": "An initial-state shift can have the wrong sign beside a defect: in our first 450 or so defects, r²SCAN's hole added 0.4 to 1.0 eV at a hydroxyl, and took 0.3 to 1.0 eV from a metal with trapped electrons, 0.2 ± 0.1 from a hydride's metal and 0.1 ± 0.2 from an O beside a vacancy. Beside a charged defect that was alone, with no free carriers, the shifts would be roughly 0.2 eV higher for each positive charge and lower for each negative one, which can be 100% of them, and that isn't added. The few drawn atoms leave the zero of the shifts with a hole unsure by about 0.04 eV, or 8% of a shift of 0.5 eV. In five defects' cells, a cutoff of 600 eV or four k-points moved r²SCAN's shifts by at most 0.01 eV, or 2% of their mean size. Between gases, such shifts were within about 5% of those of PySCF with all electrons, though each metal had only two or three gases. No larger cell was tried, and no second code has repeated a film.", "lab_check": "Against hydroxyls' measured O 1s shifts in eight crystalline hydroxides and oxyhydroxides, r²SCAN's were 14% (0.16 eV) off on average, mostly too small, which passes our bar of 25%. LAK's and HSE06's were 12% off. In amorphous InGaZnO₄, ZnGa₂O₄ and ZnAl₂O₄, seven separations of O 1s from a metal's line, less the same in that metal's own oxide, were 92% (0.23 eV) off in r²SCAN, which misses that bar, though the sources themselves scatter by 0.1 to 0.3 eV. The shifts of metal–metal bonds in GaSe and InSe had the right sign and were 33% too small, but are too few for a test. No shift at a vacancy or a hydride was checked.", "series": "XPS shifts: added H atoms in amorphous In–Ga–Zn oxide (In:Ga:Zn = 1:1:2)", "cell": {"name": "cell 1, site 112", "atoms_with_no_defect": "In18 Ga18 Zn36 O90", "side_Å": 12.81, "film's_density_g/cm³": 5.67}, "charge": "−1", "hydrogen_is": "a hydroxyl", "atoms_within_4_Å_of_the_defect_or_described_below,_by_their_numbers_in_this_cell,_xyz_in_Å": "H 162: 0.00 0.00 0.00; O 112: 0.73 -0.22 0.63; O 151: -1.43 0.92 -0.85; Ga 20: 1.78 1.55 0.86; In 13: -0.12 -0.49 2.65; Ga 24: -1.83 -0.37 -2.11; O 141: 0.49 2.81 0.31; O 154: -0.56 -2.82 0.09; O 135: -1.75 0.93 2.26; In 5: 1.42 -2.57 0.70; O 124: -0.31 -1.21 -2.81; Zn 47: -0.73 2.55 -1.60; Zn 65: -2.83 1.17 0.55; O 161: 3.01 1.00 -0.37; O 88: 1.11 1.47 2.66; In 7: -0.66 2.74 2.25; O 120: 1.36 -2.07 2.69; Zn 66: 0.68 0.42 -3.67; In 8: -0.67 -3.30 -1.94; O 110: -1.73 -2.05 2.91; In 1: -3.49 -1.76 -0.75; O 100: -0.37 2.02 -3.41", "about_this_form": ["This form is a minimum in r²SCAN, but not in HSE06. Relaxing it in HSE06 in our DFT code led to another structure, with a move of 0.5 Å. All values here, HSE06's included, are at r²SCAN's structure.", "Its H is bonded as at charge +1, and metals nearby trap the two further electrons. Except in Ga-rich films with no In, such forms nearly always lie over their site's form at +1 in HSE06, even with the Fermi level at the conduction edge.", "The film doesn't go back once this defect is undone, so its changes include a lasting rearrangement."], "atoms": [{"line": "O 1s of atom 112", "is": "a hydroxyl's O", "neighbours_(and_how_many_O_each_metal_has)": "Ga at 2.07 Å (5 O), In at 2.21 Å (6 O), In at 2.46 Å (5 O); H at 0.986 Å", "from_the_defect_Å": 0.99, "in_the_perfect_film": "Ga at 1.85 Å (4 O), In at 2.13 Å (6 O), In at 2.20 Å (5 O)", "moved_from_there_Å": 0.25, "initial-state_shift_in_r²SCAN_eV": 0.81, "of_which_the_change_from_the_perfect_film_eV": 1.15, "shift_with_the_hole_eV": {"r²SCAN": 1.29, "LAK": 1.43, "HSE06": 1.33}}, {"line": "In 3d of atom 1", "is": "a metal with a share of the trapped electrons", "neighbours": "O at 2.11, 2.21, 2.31 and 2.52 Å; nearest metal Ga at 2.56 Å", "from_the_defect_Å": 3.98, "in_the_perfect_film": "O at 2.04, 2.18, 2.22, 2.23, 2.23 and 2.26 Å; nearest metal Ga at 2.81 Å", "moved_from_there_Å": 0.76, "s_electrons_gained_in_r²SCAN": 0.2, "initial-state_shift_in_r²SCAN_eV": 0.56, "of_which_the_change_from_the_perfect_film_eV": 0.57, "shift_with_the_hole_eV": {"r²SCAN": 0.01, "LAK": 0.02, "HSE06": 0.01}}, {"line": "Ga 2p of atom 24", "is": "a metal with a share of the trapped electrons", "neighbours": "O at 1.85, 1.85 and 1.87 Å; nearest metal In at 2.56 Å", "from_the_defect_Å": 2.82, "in_the_perfect_film": "O at 1.80, 1.82, 1.87 and 1.88 Å; nearest metal Zn at 2.99 Å", "moved_from_there_Å": 0.29, "s_electrons_gained_in_r²SCAN": 0.06, "initial-state_shift_in_r²SCAN_eV": 0.05, "of_which_the_change_from_the_perfect_film_eV": 0.39, "shift_with_the_hole_eV": {"r²SCAN": -0.5, "LAK": -0.57, "HSE06": -0.53}}], "other_atoms_within_4_Å": {"columns": "the atom (and its neighbours), its distance from the defect in Å, its initial-state shift in r²SCAN, and the change in that from the perfect film, in eV", "rows": ["O 151 (GaZn2) 1.91 -0.13 0.15", "Ga 20 (5 O, was 4 O) 2.51 0.59 0.43", "In 13 (6 O) 2.70 0.09 0.25", "O 141 (InGa2Zn) 2.87 0.81 0.21", "O 154 (In2Zn) 2.87 -0.10 0.38", "O 135 (In2Zn2, was In2Zn) 3.01 -0.09 0.20", "In 5 (5 O) 3.02 0.01 0.51", "O 124 (InGaZn2) 3.07 -0.03 0.04", "Zn 47 (4 O) 3.10 0.20 0.32", "Zn 65 (4 O) 3.11 -0.30 -0.32", "O 161 (Ga2Zn) 3.19 0.17 -0.03", "O 88 (In2GaZn) 3.23 0.51 0.26", "In 7 (5 O, was 6 O) 3.61 0.45 0.13", "O 120 (In2Zn) 3.66 -0.37 0.47", "Zn 66 (4 O) 3.76 -0.37 -0.07", "In 8 (5 O, was 6 O) 3.89 -0.15 0.22", "O 110 (InZn3) 3.96 0.29 -0.06", "O 100 (InZn2) 3.98 -0.36 -0.25"]}, "initial-state_shifts_in_r²SCAN_of_the_cell's_89_O_other_than_a_hydroxyl's": {"mean_change_from_the_perfect_film_of_the_10_within_4_Å_eV": 0.14, "greatest_eV": {"here": 0.81, "at_the_same_sites_in_the_perfect_film": 0.79}, "number_over_+0.8_eV": {"here": 1, "at_the_same_sites_in_the_perfect_film": 0}}, "rough_addition_to_the_shifts_beside_the_defect_if_it_were_alone,_with_no_background_or_free_carriers,_as_a_point_charge_in_the_film's_calculated_static_permittivity_eV": -0.23, "mean_seconds_for_one_hole_on_16_vCPUs,_with_the_last_two_starting_from_r²SCAN's_orbitals": {"the start in PBEsol": 211, "r²SCAN": 341, "LAK": 458, "HSE06": 2144}, "run_times": ["r²SCAN ground state, with core levels and field gradients, in VASP, 2 runs (162 to 163 atoms): 581 to 774 s each on 16 vCPUs (AMD EPYC).", "single points with a core hole in r²SCAN, then LAK, then HSE06, in VASP, 3 runs (163 atoms): 2,845 to 3,609 s each on 16 vCPUs (AMD EPYC, Intel Xeon).", "LAK ground state, with core levels and field gradients, in VASP (163 atoms): 624 s on 16 vCPUs (Intel Xeon).", "HSE06 ground state, with core levels and field gradients, in VASP (163 atoms): 2,707 s on 16 vCPUs (Intel Xeon)."]}